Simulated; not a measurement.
{"formula": "Ca4YPt5", "space_group": "P4/mmm", "property": "plasma frequency and Fermi velocity", "method": {"name": "r²SCAN", "program": "The DFT code and BoltzTraP2 26.3.1", "known_error": "In our tests on 28 metals, its plasma frequencies missed the measured ones by 13% in the median and were mostly too high, most of all in the magnets Fe and FeSn, at 1.7 and 2.6 times the measured."}, "notes": ["BoltzTraP2 interpolated the bands from 675 irreducible k-points. The sums over the Fermi surface are at 300 K, without spin–orbit coupling. The plasma frequency is Drude's, unscreened. All electrons are taken to have one mean free path λ, which isn't calculated. Correlations that make electrons heavier are left out."], "values": {"plasma_frequency_eV": 4.8, "rms_fermi_velocity_1e5_m_per_s": 9.8, "resistivity_times_mean_free_path_1e-16_ohm_m2": 21.5, "lowest_plasma_frequency_eV": 4.47, "highest_plasma_frequency_eV": 4.96, "resistivity_times_mean_free_path_along_best_axis_1e-16_ohm_m2": 19.9, "resistivity_times_mean_free_path_along_worst_axis_1e-16_ohm_m2": 25.7}, "structure": {"cell": {"a": 3.473, "c": 17.381}, "sites": [["Ca", "2g", 0, 0, 0.203], ["Ca", "2g", 0, 0, 0.4009], ["Y", "1a", 0, 0, 0], ["Pt", "1d", 0.5, 0.5, 0.5], ["Pt", "2h", 0.5, 0.5, 0.0937], ["Pt", "2h", 0.5, 0.5, 0.3005]], "relaxed_in": "r²SCAN", "starting_structure": "a calculated one from the Alexandria database"}, "ground_state": {"method": "r²SCAN", "program": "dft", "energy_above_hull_meV_per_atom": 33, "magnetic_order": "none"}, "notes_on_the_results": {"notes": ["The plasma frequency is 4.96 eV in the ab plane and 4.47 along c, with a root mean square of 4.80. On their own k-mesh, these sums have 0.19 states per eV and atom at the Fermi level.", "The resistivity times λ is 19.9 × 10⁻¹⁶ Ω m² in the ab plane and 25.7 along c, with a harmonic mean of 21.5."]}, "run_times": {"this_property": ["r²SCAN single point with band energies (10 atoms, 256 k-points, bands at 56 k-points): 28 s on 4 vCPUs (AMD EPYC).", "r²SCAN single point with band energies, 6 runs (10 atoms, 256 k-points): from 13 s (bands at 266 k-points) to 23 s (bands at 320 k-points) on 16 vCPUs (AMD EPYC), summing to 1.9 min.", "BoltzTraP2, band interpolation and Boltzmann transport, 4 runs (10 atoms): from 13 s (6 bands, 56 irreducible k-points) to 17 s (8 bands, 675 irreducible k-points) on 4 vCPUs (Intel Xeon), summing to 61 s.", "Together these used 36 vCPU-minutes."]}}